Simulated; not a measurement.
{"formula": "InN", "space_group": "P6_3mc", "property": "Seebeck coefficient against doping and temperature", "of": {"carriers": "holes"}, "method": {"name": "Boltzmann equation at a constant relaxation time, on r²SCAN's bands with spin–orbit coupling", "program": "The DFT code and BoltzTraP2 26.3.1", "known_error": "In our tests on six undoped semimetals at 300 K, it had the wrong sign in four, and missed the measured coefficients by 9 to 177 μV/K. In our tests on 18 doped crystals with gaps under 1 eV in r²SCAN, it missed 76 measured coefficients by 24 μV/K in the median, and nine in ten by under 100."}, "notes": ["BoltzTraP2 interpolated the bands from 89 k-points that symmetry leaves distinct, and misses further points near the edges by about 2 meV.", "The undoped values hang on the gap, and the coefficient above all on the assumption that electrons and holes have the same relaxation time.", "Each mass is that of one parabolic band with as many holes and the same conductivity or Seebeck coefficient. Those are of the holes alone, and count the undoped crystal's own among them.", "The values without an axis are for grains of all orientations side by side.", "While one sign of carrier conducts, the coefficient depends on how the relaxation time changes with energy, and not on its length. The second set of values has scattering in proportion to the density of states, which in doped crystals missed measurements by more, nearly always falling short, and sometimes had the wrong sign.", "Doping only moves the Fermi level in the static crystal's bands, which is crude at 10²¹ per cm³. Phonon drag and polarons are left out, and whether the crystal can be so doped or so heated isn't calculated."], "caution": "Some of these results are doubtful; see the notes after them.", "structure": {"cell": {"a": 3.548, "c": 5.722}, "sites": [["In", "2b", "1/3", "2/3", 0], ["N", "2b", "1/3", "2/3", 0.3794]], "relaxed_in": "r²SCAN", "starting_structure": "a measured one from the Crystallography Open Database"}, "values": {"net_doping_per_cm3": [1e+18, 1e+19, 1e+20, 1e+21], "seebeck_coefficient_microvolt_per_K": {"300 K": [-78, 275, 229, 80], "600 K": [-85, 0, 277, 140], "900 K": [-81, -52, 221, 182]}, "seebeck_coefficient_with_scattering_by_density_of_states_microvolt_per_K": {"300 K": [-72, -186, -264, 52], "600 K": [-25, -51, -161, -68], "900 K": [-21, -30, -91, -171]}, "seebeck_coefficient_by_axis_microvolt_per_K": {"a": {"300 K": [-75, 277, 225, 79], "600 K": [-82, 5, 276, 139], "900 K": [-78, -48, 223, 181]}, "c": {"300 K": [-86, 270, 237, 82], "600 K": [-90, -10, 280, 143], "900 K": [-85, -59, 216, 184]}}, "conductivity_over_relaxation_time_1e18_per_ohm_m_s": {"300 K": [0.21, 0.22, 1.7, 17], "600 K": [1.1, 0.82, 1.9, 17], "900 K": [2.5, 2.1, 2.3, 17]}, "conductivity_over_relaxation_time_by_axis_1e18_per_ohm_m_s": {"a": {"300 K": [0.22, 0.23, 1.8, 18], "600 K": [1.1, 0.83, 1.9, 18], "900 K": [2.5, 2.1, 2.4, 18]}, "c": {"300 K": [0.2, 0.2, 1.5, 17], "600 K": [1.2, 0.81, 1.7, 17], "900 K": [2.6, 2.1, 2.3, 17]}}, "undoped_seebeck_coefficient_microvolt_per_K": {"300 K": -102, "600 K": -89, "900 K": -83}, "undoped_seebeck_coefficient_with_scattering_by_density_of_states_microvolt_per_K": {"300 K": -40, "600 K": -22, "900 K": -20}, "undoped_seebeck_coefficient_by_axis_microvolt_per_K": {"a": {"300 K": -100, "600 K": -87, "900 K": -81}, "c": {"300 K": -106, "600 K": -94, "900 K": -87}}, "undoped_conductivity_over_relaxation_time_1e18_per_ohm_m_s": {"300 K": 0.33, "600 K": 1.2, "900 K": 2.6}, "undoped_conductivity_over_relaxation_time_by_axis_1e18_per_ohm_m_s": {"a": {"300 K": 0.33, "600 K": 1.2, "900 K": 2.5}, "c": {"300 K": 0.32, "600 K": 1.3, "900 K": 2.6}}, "undoped_carriers_of_each_sign_per_cm3": {"300 K": 4.3e+17, "600 K": 3e+18, "900 K": 8.8e+18}, "fermi_level_below_the_valence_band_top_eV": {"300 K": [-0.11, -0.06, 0.01, 0.14], "600 K": [-0.22, -0.17, -0.05, 0.12], "900 K": [-0.31, -0.27, -0.13, 0.09]}, "conductivity_mass_in_electron_masses": {"300 K": [1.6, 1.6, 1.7, 1.6], "600 K": [1.6, 1.6, 1.6, 1.6], "900 K": [1.6, 1.6, 1.6, 1.6]}, "seebeck_mass_in_electron_masses": {"300 K": [2.6, 2.6, 2.7, 2.8], "600 K": [2.7, 2.7, 2.8, 2.8], "900 K": [2.8, 2.8, 2.8, 2.8]}, "highest_power_factor_over_relaxation_time_1e10_W_per_m_K2_s": {"300 K": 12, "600 K": 34, "900 K": 57}, "doping_at_that_power_factor_per_cm3": {"300 K": 4e+20, "600 K": 1e+21, "900 K": 1e+21}, "seebeck_coefficient_at_that_power_factor_microvolt_per_K": {"300 K": 125, "600 K": 140, "900 K": 182}, "gap_of_these_bands_eV": 0.07}, "ground_state": {"method": "r²SCAN", "program": "dft", "energy_above_hull_meV_per_atom": 0, "magnetic_order": "none"}, "notes_on_the_results": {"notes": ["The undoped crystal's own electrons and holes change the coefficient by 10 μV/K or more up to 10¹⁹ per cm³ at 300 K, up to 10²⁰ at 600 K and up to 10²⁰ at 900 K, and the second set's often at heavier doping and lower temperature too. Those values, of which some even have their sign reversed, hang on the gap, and on giving electrons and holes the same relaxation time. r²SCAN usually makes a gap too narrow. HSE06 gives these bands a gap of 0.68 eV.", "The bands have a gap of 0.07 eV, against a gap of 0.07 eV without spin–orbit coupling. A narrow gap or an overlap can change much with the method, and these results with it.", "Within 0.3 eV of their top, the valence bands have maxima at Γ (one valley, shared by 2 bands) and at Γ (one valley, 0.06 eV lower).", "The highest power factor is sought among the dopings of 10¹⁷ to 10²¹ per cm³ that give the coefficient the carriers' own sign, and leave the Fermi level within 0.5 eV of the gap. At 600 and 900 K it is still rising at one of those limits.", "The remaining notes are on the crystal's structure and ground state.", "In r²SCAN, a gap as narrow as this crystal's is often half the real one, or less."]}, "run_times": {"this_property": ["r²SCAN+SOC single point with band energies, 4 runs (4 atoms, 1,008 k-points): from 24 s (bands at 3 k-points) to 44 s (bands at 39 k-points) on 4 vCPUs, summing to 2.2 min.", "BoltzTraP2, band interpolation and Boltzmann transport (4 atoms, 12 bands, 89 irreducible k-points): 55 s on 4 vCPUs (AMD EPYC).", "BoltzTraP2, band interpolation and search for valleys (4 atoms, 12 bands, 89 irreducible k-points): 43 s on 4 vCPUs (AMD EPYC).", "Together these used 16 vCPU-minutes."]}}